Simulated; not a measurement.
{"formula": "Ba3Ni4Ga4", "space_group": "I-43m", "property": "plasma frequency and Fermi velocity", "method": {"name": "r²SCAN", "program": "The DFT code and BoltzTraP2 26.3.1", "known_error": "In our tests on 28 metals, its plasma frequencies missed the measured ones by 13% in the median and were mostly too high, most of all in the magnets Fe and FeSn, at 1.7 and 2.6 times the measured."}, "notes": ["BoltzTraP2 interpolated the bands from 104 irreducible k-points. The sums over the Fermi surface are at 300 K, without spin–orbit coupling. The plasma frequency is Drude's, unscreened. All electrons are taken to have one mean free path λ, which isn't calculated. Correlations that make electrons heavier are left out."], "structure": {"cell": {"a": 7.724}, "sites": [["Ba", "6b", 0, 0.5, 0.5], ["Ni", "8c", 0.1176, 0.1176, 0.1176], ["Ga", "8c", 0.3048, 0.3048, 0.3048]], "relaxed_in": "r²SCAN", "starting_structure": "a calculated one from the Alexandria database"}, "values": {"plasma_frequency_eV": 3.04, "rms_fermi_velocity_1e5_m_per_s": 3.15, "resistivity_times_mean_free_path_1e-16_ohm_m2": 18.4}, "ground_state": {"method": "r²SCAN", "program": "dft", "energy_above_hull_meV_per_atom": 78, "magnetic_order": "none"}, "notes_on_the_results": {"notes": ["On their own k-mesh, these sums have 0.75 states per eV and atom at the Fermi level."]}, "run_times": {"this_property": ["r²SCAN single point with band energies, 2 runs (11 atoms, 6×6×6 k-mesh): 15 s (bands at 20 k-points) and 22 s (bands at 47 k-points) on 4 vCPUs (Intel Xeon).", "r²SCAN single point with band energies, 3 runs (11 atoms, 6×6×6 k-mesh): from 24 s (bands at 104 k-points) to 82 s (bands at 320 k-points) on 16 vCPUs (Intel Xeon), summing to 3.0 min.", "BoltzTraP2, band interpolation and Boltzmann transport, 3 runs (11 atoms): from 3 s (6 bands, 20 irreducible k-points) to 4 s (7 bands, 104 irreducible k-points) on 4 vCPUs (AMD EPYC), summing to 10 s.", "Together these used 50 vCPU-minutes."]}}